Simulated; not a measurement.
{"formula": "Fe2P", "space_group": "P-62m", "property": "relaxed structure and ground state", "method": {"name": "AM05", "program": "VASP 6.6.1", "in_general": "The crystal is relaxed with density functional theory in VASP, a plane-wave PAW code, using AM05, a GGA functional, with spin. DFT starts from a learned potential's guess (PET-MAD or PET-OMat) where that lies near the starting structure, and from the starting structure too where the guess goes far. A few collinear magnetic orders are tried wherever a moment survives, and the relaxation keeps the starting symmetry unless such an order lowers it. All this is at 0 K, for perfectly ordered crystals, without zero-point energy, spin–orbit coupling, a Hubbard U or long-range dispersion forces. VASP gives the energies, forces and stresses, and our own optimiser moves the atoms and the cell, with the stress corrected for the finite cutoff."}, "structure": {"cell": {"a": 5.641, "c": 3.421}, "sites": [["Fe", "3f", 0.4003, 0, 0], ["Fe", "3g", 0.7434, 0, 0.5], ["P", "1a", 0, 0, 0], ["P", "2d", "1/3", "2/3", 0.5]], "relaxed_in": "AM05", "starting_structure": "a measured one from the Crystallography Open Database", "before_relaxation": {"space_group": "P-62m", "cell": {"a": 5.868, "c": 3.458}, "sites": [["Fe", "3f", 0.404, 0, 0], ["Fe", "3g", 0.745, 0, 0.5], ["P", "1a", 0, 0, 0], ["P", "2d", "1/3", "2/3", 0.5]]}}, "values": {"volume_Å3_per_atom": 10.47, "density_g_per_cm3": 7.54, "formation_energy_eV_per_atom": -0.57, "band_gap_eV": 0.0, "magnetic_order": "antiferromagnetic", "net_spin_moment_μB_per_formula_unit": 0.0, "largest_atomic_spin_moment_μB": 1.67}, "measured": ["Measured at 295 K: a = 5.868 Å and c = 3.458 Å (Fujii et al., Journal of the Physical Society of Japan, 1979; COD 9012615). The relaxed volume is 8.6% smaller. In the measured cell, the relaxed fractional coordinates put every atom within 0.03 Å of its measured place."], "notes_on_the_results": {"notes": ["Relaxed Fe₂P: space group P-62m, 9 atoms in the primitive cell, 10.47 Å³ per atom, 7.54 g/cm³", "Neighbours: Fe1 has 5 P (1 at 2.26 and 4 at 2.43 Å) and 6 Fe (2 at 2.58 and 4 at 2.62 Å). Fe2 has 4 P (2 at 2.13 and 2 at 2.24 Å) and 8 Fe (2 at 2.51, 2 at 2.58 and 4 at 2.62 Å) [FeP₄ tetrahedron, angles 100 to 115°]. P1 has 9 Fe (6 at 2.24 and 3 at 2.26 Å) [PFe₉ tricapped trigonal prism]. P2 has 9 Fe (3 at 2.13 and 6 at 2.43 Å) [PFe₉ tricapped trigonal prism].", "Formation energy: −0.570 eV per atom, from hcp Fe (space group P6_3/mmc, antiferromagnetic in AM05, unlike the real metal; AM05 puts this form 46 meV per atom lower than bcc Fe) and black P (space group Cmce; measured enthalpies usually start from red P or else from white P, which lies higher).", "Magnetism: antiferromagnetic, with no net moment. Spins are parallel out to 2.98 Å, and opposed in all of the Fe1–Fe1 pairs at 3.42 Å and in none at 3.91 Å. The spins form alternating (001) layers, 3.4 Å apart. The moments within atomic spheres, whose radii are about 0.4 of each atom's shortest bond and so grow with it, are Fe1 ±1.67, P1 ±0.04 μB.", "This is the lowest state found from 20 collinear starts. On the structure relaxed from parallel spins, rougher runs with fewer k-points give the states these energies in meV per magnetic atom, by the share of Fe1–Fe1 pairs that are opposed: this order (none at 2.96 Å, all at 3.43 Å and none at 3.91 Å), −16.4; parallel, 0; 2/3 at 2.96 Å, none at 3.43 Å and 2/3 at 3.91 Å (1.2 μB on Fe), +58; 2/3 at 2.96 Å, none at 3.43 Å and 2/3 at 3.91 Å (1.0 to 1.3 μB on Fe), +59. With each relaxed and with the full k-points, this state lies 19.7 meV per magnetic atom below parallel spins. The list leaves out further states, from +73 up. The atoms that count as magnetic here are half of the Fe.", "Band gap (AM05): none, so it is a metal. The density of states at the Fermi level, averaged over about 0.1 eV, is 0.99 per eV per atom."]}, "run_times": {"this_calculation": ["VASP, AM05 single point, 19 runs (9 atoms): from 34 s (324 k-points, light settings) to 3.6 min (324 k-points, spin-polarised, light settings) on 16 vCPUs, summing to 39 min.", "VASP, AM05 single point, 8 runs (18 atoms, spin-polarised): from 2.5 min (180 k-points, light settings) to 8.5 min (162 k-points, light settings) on 32 vCPUs, summing to 37 min.", "The learned potential PET-OMat, finite-difference Hessian to precondition DFT's relaxation, 4 runs: from 11 s (18 atoms) to 18 s (9 atoms) on 4 vCPUs, summing to 53 s.", "VASP, AM05 relaxation, 2 runs (9 atoms, spin-polarised): 7.3 min (225 k-points, 6 steps) and 9.5 min (243 k-points, 8 steps) on 16 vCPUs (AMD EPYC).", "VASP, AM05 relaxation, 2 runs (18 atoms, spin-polarised): 7.6 min (135 k-points, 3 steps) and 11 min (5×5×5 k-mesh, 8 steps) on 32 vCPUs.", "VASP, AM05 single point with band energies (18 atoms, 294 k-points, bands at 78 k-points, spin-polarised): 6.6 min on 32 vCPUs (Intel Xeon).", "Together these used 48 vCPU-hours."]}}